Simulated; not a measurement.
{"formula": "BaBiTe2F", "space_group": "P4/nmm", "property": "refractive index and optical absorption", "method": {"name": "r²SCAN with spin–orbit coupling, by independent particles, with the shift that would give HSE06's gap without the coupling, and without excitons, local fields or phonons", "program": "dft", "known_error": "In our tests it missed 15 measured gaps of compounds of Tl, Pb or Bi by 0.4 eV on average, mostly too low, and eight refractive indices were 4% too high."}, "notes": ["Each transition is smeared by 0.1 eV, which limits how well an onset is placed.", "The remaining notes are on the crystal's structure and ground state.", "The ground state's two gaps alone don't show whether spin–orbit coupling has inverted the bands.", "Without spin–orbit coupling, the gap in r²SCAN+rVV10 of a compound of Pb, Bi or Po can be far wider than the real one, as it is in PbTe and Bi₂Te₃.", "With spin–orbit coupling a gap in r²SCAN+rVV10 is usually too narrow, unless the bands are inverted, so it needn't be nearer the real one than the gap without."], "values": {"refractive_index_at_long_wavelengths": 5.01, "electronic_permittivity": 26.6, "refractive_index_at_589_nm": 2.09, "refractive_index_at_589_nm_by_polarisation": {"across c": 1.48, "along c": 3.29}, "birefringence_at_long_wavelengths": 2.565, "birefringence_at_589_nm": 1.81, "abbe_number": null, "onset_of_direct_absorption_at_1_per_μm_eV": 0.58, "onset_above_band_gap_eV": 0.23, "onset_of_direct_absorption_at_10_per_μm_eV": 0.82, "direct_absorption_at_589_nm_per_μm": 49, "efficiency_of_an_ideal_solar_cell_0.5_μm_thick_by_direct_absorption_percent": 6.6}, "structure": {"origin_choice": 2, "cell": {"a": 4.461, "c": 15.795}, "sites": [["Ba", "2c", 0.25, 0.25, 0.0919], ["Bi", "2c", 0.25, 0.25, 0.628], ["Te", "2c", 0.25, 0.25, 0.4026], ["Te", "2c", 0.25, 0.25, 0.8075], ["F", "2a", 0.75, 0.25, 0]], "relaxed_in": "r²SCAN+rVV10", "starting_structure": "a calculated one from the Alexandria database"}, "ground_state": {"method": "r²SCAN+rVV10", "program": "dft", "energy_above_hull_meV_per_atom": 43, "magnetic_order": "none"}, "notes_on_the_results": {"notes": ["Every transition is moved up by 0.19 eV, which without the coupling would make the least direct gap 1.09 eV, as in HSE06. The coupling narrows r²SCAN's least direct gap by 0.51 eV, to 0.39 eV, which the shift makes 0.58 eV. It narrows r²SCAN's band gap by 0.57 eV, and the same change turns the 0.92 eV in HSE06 into 0.35 eV.", "Some polarisation reaches 1 per μm at 0.58 eV, and at 0.73 eV all of them do, a spread of 0.15 eV. By axis, it is first reached at 0.58 eV across c and 0.73 eV along c.", "Up to 8 eV, the mean ε₂, smoothed by 0.1 eV, has peaks of 42 at 1.2 eV, 8.6 at 3.6 eV and 5.2 at 5.4 eV.", "Light of 589 nm lies above the direct gap, so the index there is the real part of a complex one, which we haven't tested and which can change fast with the wavelength. The mean index doesn't rise from 656 nm to 486, where it is 2.27 and 1.96, so it has no Abbe number.", "The mean indices, the absorption, its onsets and the efficiency are from n and k averaged over the three principal polarisations, whose permittivities are the eigenvalues of the complex tensor. The electronic permittivity is the mean of those eigenvalues in the static limit, and so needn't be the mean index squared. At 589 nm the three polarisations have indices of 1.48, 1.48 and 3.29, and coefficients 4πk/λ of 67, 67 and 12 per μm. Where the polarisations differ much, a real film or powder can be far from their mean, depending on its grains' size and orientation. Strong transitions at lower photon energies push at least one polarisation's ε₁ near or below zero there. Local fields and those transitions' lifetimes would move and weaken that resonance, so the values at this wavelength are only rough.", "Sunlight (AM1.5G) offers 67.8 mA/cm² above the band gap of 0.35 eV, of which a film 500 nm thick on a mirror, with no reflection at its front, absorbs 63.1 by direct transitions. With only the radiative loss of a perfect absorber with that gap, a film's efficiency would be 6.6%.", "Without the coupling, by the same functional and shift, absorption would reach 1 per μm at 1.09 eV, which is 0.17 eV above its band gap of 0.92 eV; at 589 nm the absorption would be 65 per μm and the index 2.11; a film's efficiency would be 25.8%."]}, "run_times": {"this_property": ["r²SCAN single point, 2 runs (10 atoms): 8 s (32 k-points) and 14 s (144 k-points) on 4 vCPUs (AMD EPYC).", "r²SCAN single point with band energies, 4 runs (10 atoms, 72 k-points): from 13 s (bands at 31 k-points) to 29 s (bands at 62 k-points) on 4 vCPUs (AMD EPYC), summing to 72 s.", "HSE06 single point with band energies (10 atoms, 50 k-points, bands at 7 k-points): 20 s on 16 vCPUs (AMD EPYC).", "r²SCAN+SOC single point with band energies (10 atoms, 50 k-points, with a search for the band edges over many further k-points): 17 s on 16 vCPUs (AMD EPYC).", "r²SCAN+SOC ground state and band symmetries (10 atoms, 72 k-points): 59 s on 16 vCPUs (AMD EPYC).", "r²SCAN+SOC single point with independent-particle optics (10 atoms, 144 k-points, 3,888-point k-mesh for the optics, 258 bands): 11 min on 16 vCPUs (AMD EPYC).", "r²SCAN single point with independent-particle optics (10 atoms, 144 k-points, 3,888-point k-mesh for the optics, 129 bands): 57 s on 16 vCPUs (AMD EPYC).", "r²SCAN single point with independent-particle optics (10 atoms, 128 k-points, 129 bands, k·p interpolation between the k-points): 51 s on 4 vCPUs (AMD EPYC).", "Together these used 3.8 vCPU-hours."]}}